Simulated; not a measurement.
{"formula": "RhIr2Zn8", "space_group": "Immm", "property": "relaxed structure and formation energy", "method": {"name": "r²SCAN", "program": "dft", "known_error": "On alloys and other crystals with few anions or none in our tests, it missed measured formation enthalpies by 0.05 eV per atom and volumes by 1.5% on average. Its competing phases and elements may have used any of our builds. Put on one zero, their energies agreed within 0.13 meV per atom in nine of ten, but about one magnetic run in fifty ended in another state."}, "notes": ["A learned potential took the relaxation's first steps, and DFT finished it. No distortion of lower symmetry was looked for, except any that an order of spins or orbitals brings, so the crystal may be unstable against one.", "The values with spin–orbit coupling rest on a further run, with no atom moved. All the others leave it out.", "The hull is built from a list of measured and predicted phases of these elements, in the same method. Most of those were relaxed by a learned potential and then loosely by DFT, which in a few left the potential's cell as it was.", "In our tests the cohesive energies of 22 transition metals missed by 0.4 eV per atom on average, and a compound carries its elements' errors in proportion.", "The states at the Fermi level are averaged over about 0.1 eV.", "A label such as Zn1 counts that element's sites, in the structure's order.", "The formation energy is relative to fcc Rh, fcc Ir and hcp Zn.", "Our list of phases has no other structure of this formula, so none was compared."], "structure": {"cell": {"a": 4.125, "b": 6.834, "c": 11.02}, "sites": [["Rh", "2a", 0, 0, 0], ["Ir", "4i", 0, 0, 0.2865], ["Zn", "4h", 0, 0.1846, 0.5], ["Zn", "4j", 0.5, 0, 0.1421], ["Zn", "8l", 0, 0.2994, 0.1446]], "relaxed_in": "r²SCAN", "before_relaxation": {"source": "a calculated one from the Alexandria database", "space_group": "Immm", "cell": {"a": 4.169, "b": 6.966, "c": 11.136}, "sites": [["Rh", "2a", 0, 0, 0], ["Ir", "4i", 0, 0, 0.2869], ["Zn", "4h", 0, 0.1834, 0.5], ["Zn", "4j", 0.5, 0, 0.1423], ["Zn", "8l", 0, 0.2985, 0.1451]]}}, "values": {"formation_energy_eV_per_atom": -0.278, "energy_above_hull_meV_per_atom": 49, "cohesive_energy_eV_per_atom": 3.14, "band_gap_eV": 0.0, "states_at_fermi_level_per_eV_per_atom": 0.28, "unenhanced_sommerfeld_coefficient_mJ_per_K2_per_mol_of_atoms": 0.66, "density_g_per_cm3": 10.8, "volume_Å3_per_atom": 14.12, "magnetic_order": "none", "formation_energy_with_spin_orbit_eV_per_atom": -0.269, "band_gap_with_spin_orbit_eV": 0.0, "states_at_fermi_level_with_spin_orbit_per_eV_per_atom": 0.28, "dimensions_of_bonding": 3, "is_polar": false, "nearest_neighbours_Å": {"Zn–Zn": 2.52, "Ir–Zn": 2.58, "Rh–Zn": 2.59}, "neighbours": {"Rh": "12 Zn (8 at 2.59 and 4 at 2.98 Å)", "Ir": "10 Zn at 2.58 to 2.67 Å", "Zn1": "7 Zn (1 at 2.52, 4 at 2.61 and 2 at 2.66 Å), 2 Ir at 2.67 Å and 2 Rh at 2.98 Å", "Zn2": "2 Rh at 2.59 Å, 2 Ir at 2.61 Å and 8 Zn (2 at 2.66, 2 at 2.72 and 4 at 2.91 Å)", "Zn3": "3 Ir (1 at 2.58 and 2 at 2.59 Å), 1 Rh at 2.59 Å and 9 Zn at 2.61 to 3.19 Å"}, "shortest_distances_of_other_pairs_Å": {"Rh–Ir": 3.16}, "lowest_mixture_of_other_formulas": [{"formula": "Ir4Zn9", "space_group": "I4/mmm", "share_of_atoms": 0.455, "formation_energy_eV_per_atom": -0.305, "structure_is_from": "our own calculations"}, {"formula": "RhZn3", "space_group": "I4/mmm", "share_of_atoms": 0.364, "formation_energy_eV_per_atom": -0.386, "structure_is_from": "Alexandria"}, {"formula": "Ir3Zn10", "space_group": "Cm", "share_of_atoms": 0.182, "formation_energy_eV_per_atom": -0.266, "structure_is_by_analogy": true}], "energy_above_that_mixture_meV_per_atom": 49}, "notes_on_the_results": {"notes": ["No lower state came from starting with parallel or opposed spins."]}, "run_times": {"relaxation_and_ground_state": ["The learned potential PET-MAD, first guess at the structure, which DFT may not use (11 atoms): 14 s on 4 vCPUs (Intel Xeon).", "r²SCAN single point, 8 runs (11 atoms): from 11 s (72 k-points, spin-polarised) to 26 s (288 k-points, spin-polarised, light settings) on 4 vCPUs (AMD EPYC), summing to 2.3 min.", "r²SCAN single point, 4 runs (22 atoms, spin-polarised, light settings): from 20 s to 25 s (both of those: 144 k-points) on 16 vCPUs (AMD EPYC), summing to 93 s.", "r²SCAN relaxation (11 atoms, 288 k-points, 6 steps): 13 s on 16 vCPUs (AMD EPYC).", "r²SCAN single point with band energies (11 atoms, 300 k-points, bands at 233 k-points): 14 s on 16 vCPUs (AMD EPYC).", "r²SCAN single point with density of states (11 atoms, 135 k-points, 1,080-point k-mesh for the density of states): 12 s on 16 vCPUs (AMD EPYC).", "r²SCAN+SOC single point with density of states (11 atoms, 135 k-points, 1,080-point k-mesh for the density of states): 30 s on 16 vCPUs (AMD EPYC).", "Together these used 53 vCPU-minutes."]}}